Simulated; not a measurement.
{"formula": "Th2In", "space_group": "I4/mcm", "property": "orbital make-up of the electronic states", "method": {"name": "r²SCAN, with Löwdin's projections of the states", "program": "our DFT code", "known_error": "In our tests on 61 crystals, our DFT code and VASP agreed within 0.05 eV on a centre and 1 point on a share nine times in ten, but another choice of orbitals often changes a share by 10 to 60% of itself, and typically moves a centre by 0.1 eV, or by 0.3 for an early metal's d and 0.7 for a metal's p."}, "notes": ["Our DFT code projects the states on free atoms' orbitals, made orthogonal by Löwdin's method, and our own script averages over energy, so counts and shares are approximate.", "A shell's centre is the mean energy of the middle 80% of its filled states, over all its element's atoms, and its marks are the means around their 10% and 90% points. Its count includes its share of the bonds, so a formally empty shell has one too.", "Energies are from the Fermi level, and states are counted down to −12 eV, or −17 for Th 6d, In 5s and In 5p. A shell may have gaps between its marks, so its centre is a mean and needn't be a level. Weight in a distant band can pull a mark far out, and the centre too.", "Densities of states are of both spins, and are converged to about 5%, except beside narrow peaks and in dips. Those at the Fermi level are averaged over about 0.1 eV, so beside a steep edge they take in its tail.", "The rest of the states lies in shells that aren't named, such as most elements' outer s, or in no orbital, as between the atoms. Most metals' empty p shells aren't projected on, so their neighbours' counts and shares take in part of that weight.", "The d shell of Th is wide enough to take in part of the neighbours' states, so its weight in the filled states and at the Fermi level can be too high.", "The f shell of Th is empty in the free atom, so its count is mixed in from other states, and its weight in the filled states and at the Fermi level depends much on the projection.", "These states are calculated without spin–orbit coupling, which would split In 5p, Th 5f and Th 6d."], "caution": "The crystal's structure or ground state is in some doubt; see the notes after the results.", "structure": {"cell": {"a": 7.84, "c": 6.021}, "sites": [["Th", "8h", 0.1523, 0.6523, 0], ["In", "4a", 0, 0, 0.25]], "relaxed_in": "r²SCAN", "starting_structure": "a calculated one from the Materials Project"}, "values": {"filled_shells": {"Th 6d": {"electrons_per_atom": 2.9, "centre_eV": -1.25, "lower_mark_eV": -3.7, "upper_mark_eV": -0.3}, "Th 5f": {"electrons_per_atom": 0.3, "centre_eV": -0.83, "lower_mark_eV": -2.4, "upper_mark_eV": -0.2}, "In 5s": {"electrons_per_atom": 1.1, "centre_eV": -5.63, "lower_mark_eV": -7.0, "upper_mark_eV": -2.4}, "In 5p": {"electrons_per_atom": 2.0, "centre_eV": -1.86, "lower_mark_eV": -4.8, "upper_mark_eV": -0.4}}, "states_at_the_fermi_level_per_eV_per_atom": 0.81, "mean_states_per_eV_per_atom_in_ranges_from_the_fermi_level": {"−1.5 to 0 eV": 1.31, "−0.3 to 0 eV": 1.14, "0 to 0.3 eV": 0.98, "0 to 1.5 eV": 1.26}, "shares_at_the_fermi_level_percent": {"Th 6d": 57, "In 5p": 17, "Th 5f": 15, "In 5s": 2, "the rest": 9}, "states_at_the_fermi_level_per_eV_per_atom_of_its_element": {"Th 6d": 0.7, "Th 5f": 0.18, "In 5s": 0.048, "In 5p": 0.42}}, "ground_state": {"method": "r²SCAN", "program": "our DFT code", "energy_above_hull_meV_per_atom": 8, "magnetic_order": "none"}, "notes_on_the_results": {"notes": ["Within 1.5 eV of the Fermi level the density of states, per eV and atom and averaged over about 0.1 eV, is highest (2.74) at the upper end of that range. Within 1.5 eV of the Fermi level it is lowest (0.71) at +0.55 eV.", "The remaining notes are on the crystal's structure and ground state.", "Learned potentials relaxed some other structures of this formula and put them higher, and DFT didn't calculate them, so one may still be lower."]}, "run_times": {"this_property": ["Our DFT code, r²SCAN single point with density of states (6 atoms, 8×8×8 k-mesh, 14×14×14 k-mesh for the density of states): 15 s on 16 vCPUs (AMD EPYC)."]}}